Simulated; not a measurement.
{"formula": "Cu6Zn3As4S12", "space_group": "R3", "property": "point defect", "of": {"defect": "N on S's site", "site": ["S", "9b", 0.1052, 0.3551, 0.7393]}, "method": {"name": "DD-RSH-CAM supercell at one k-point, with the atoms held where r²SCAN left them after a search in PBEsol, and corrected for its size", "program": "VASP 6.6.1, with our DFT code for the band gap and the permittivities, and pydefect 0.10.1 for the correction", "known_error": "Four deep acceptors' levels were 0.4 to 1.2 eV deeper than measured."}, "notes": ["Only the nearest neighbours are listed, so longer bonds may be left out.", "The remaining notes are on the crystal's structure and ground state.", "r²SCAN puts Cu's and Ag's filled d levels too high, so such a compound's gap is typically 0.6 to 1.1 eV too narrow, and can close."], "caution": "Some of these results are doubtful; see the notes after them.", "values": {"host_band_gap_eV": 1.95, "stable_charges": [0, -1], "transition_levels": [{"charges": "0/-1", "above_valence_band_eV": 0.69, "below_conduction_band_eV": 1.26}]}, "structure": {"cell": {"a": 13.43, "c": 9.141}, "sites": [["Cu", "9b", 0.037, 0.592, 0], ["Cu", "9b", 0.0526, 0.1674, 0.6776], ["Zn", "9b", 0.1067, 0.3584, 0.9963], ["As", "3a", 0, 0, 0.3121], ["As", "9b", 0.1629, 0.1168, 0.9969], ["S", "9b", 0.0311, 0.5977, 0.7501], ["S", "9b", 0.0453, 0.1694, 0.4274], ["S", "9b", 0.1052, 0.3551, 0.7393], ["S", "9b", 0.1921, 0.1317, 0.7541]], "relaxed_in": "r²SCAN", "starting_structure": "a calculated one from the Materials Cloud three-dimensional crystals database, as copied in the data set Massive Atomic Diversity"}, "ground_state": {"method": "r²SCAN", "program": "our DFT code", "energy_above_hull_meV_per_atom": 32, "magnetic_order": "none"}, "notes_on_the_results": {"notes": ["Charges from +1 to −1 were calculated, in a supercell of 50 atoms whose images lie 9.9 Å apart. There, at one mean-value k-point, away from Γ, VASP relaxed twelve defect structures with PBEsol, and then, with r²SCAN, the best at each charge that the defect held. A relaxation stops, often at its first step in the second functional, once it is predicted to gain under 4 meV more in the first or 8 meV in the second, and that gain is counted. One that runs out of steps may have up to 50 meV left. The size correction (after Kumagai and Oba) uses a static permittivity of 12.1 to 12.3 by axis. Of three sites it is on the one that is lowest at a charge of −1, by 0.19 and 0.20 eV in PBEsol. Its other charges were started only there, and on another site its levels may differ. Of the four sites that S has, only three were calculated.", "VASP then ran DD-RSH-CAM on two of the defect's structures and on the perfect cell, with the atoms held. Those are the states that were stable in r²SCAN or might become so, and the hybrid hasn't tested any other charge. The valence-band top is the perfect cell's highest level, moved by r²SCAN's step from its k-point to the true top, and the gap of 2.0 eV is DD-RSH-CAM's by our DFT code. DD-RSH-CAM's share of exact exchange falls from 100% at short range to 10% at long range, which is the inverse of the crystal's electronic permittivity, and is half way between at 0.4 Å. In our tests DD-RSH-CAM gives Cu₂O its measured gap, but makes those of CuCl, CuBr and CuI 0.5 to 0.8 eV too wide.", "As the Fermi level rises through the gap, the defect's charge goes from 0 to −1. (0/−1) lies 0.69 eV above the valence-band top and 1.26 eV below the conduction-band bottom. No positive state was found to be stable in the gap.", "Counting from the valence-band top, the study from r²SCAN's energies, in HSE06's gap of 1.6 eV, has (0/−1) shallow, about 0.069 eV from the valence-band top by a hydrogen-like model.", "At a charge of −1, it has 1 As at 1.86 Å, 2 Zn at 2.00 to 2.03 Å and 1 Cu at 2.03 Å, where S had 1 Cu at 2.32 Å, 2 Zn at 2.36 Å and 1 As at 2.36 Å. At a charge of 0, with one unpaired electron and 88% of the atoms' spin on one Cu, it has 1 As at 1.85 Å, 2 Zn at 2.00 to 2.03 Å and 1 Cu at 2.02 Å, where S had 1 Cu at 2.32 Å, 2 Zn at 2.36 Å and 1 As at 2.36 Å.", "At a charge of −1, DD-RSH-CAM leaves a force of 1.1 eV/Å, net of any in the perfect cell, on an atom, so that state might gain up to some tenths of an eV by relaxing."]}, "run_times": {"this_property": ["Our DFT code, r²SCAN DFPT permittivity and Born charges with their ground state (25 atoms, 4×4×4 k-mesh, further k-points of its own for the field's response): 2.6 min on 16 vCPUs (AMD EPYC).", "Our DFT code, RPA@r²SCAN dielectric matrix at one q-point with its ground state (25 atoms, 1 k-point, 1,985 empty bands, 150 eV screening cutoff): 65 s on 16 vCPUs (AMD EPYC).", "Our DFT code, DD-RSH-CAM single point (25 atoms, 28 k-points): 5.3 min on 16 vCPUs (AMD EPYC).", "Our DFT code, DD-RSH-CAM's screened stand-in single point with band energies (25 atoms, 28 k-points, bands at 2 k-points): 5.9 min on 16 vCPUs (AMD EPYC).", "Our DFT code, r²SCAN single point (25 atoms, 3×3×3 k-mesh): 21 s on 4 vCPUs (AMD EPYC).", "Our DFT code, HSE06 single point with band energies (25 atoms, 28 k-points, bands at 2 k-points): 4.5 min on 16 vCPUs (AMD EPYC).", "Our DFT code, r²SCAN single point with band energies (25 atoms, 54 k-points, bands at 4 k-points): 17 s on 16 vCPUs (AMD EPYC).", "Our DFT code, r²SCAN DFPT Γ-point phonons, permittivity and Born charges with their ground state (25 atoms, 4×4×4 k-mesh, further k-points of its own for the field's response): 6.5 min on 16 vCPUs (AMD EPYC).", "pydefect, finite-size charge corrections, 12 runs: 2 to 3 s each on 4 vCPUs (AMD EPYC), summing to 28 s.", "Its runs, timed or not, include those on the perfect crystal, and the semilocal search for the defect's structures."]}}